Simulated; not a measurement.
{"material": "amorphous Mg₀.₇Dy₀.₃O₁.₁₅ on GaN", "family": "amorphous insulators on GaN and silicon carbide", "design": {"channel": "GaN", "host": "Mg", "guest": "Dy", "share": 0.3, "nitrogen": 0}, "what": "one cell of amorphous Mg₀.₇Dy₀.₃O₁.₁₅", "formula": "Dy16Mg38O62", "method": "Quenched from the melt with the learned potential PET-MAD, which also gave the vibrations, and relaxed with its cell in r²SCAN (our DFT code). The gap with vibrations is from one snapshot, so its difference from the gap at rest is noisy. A gap is at Γ. It passes over one filled level for every 20 anions, and up to as many empty ones that are spread over fewer than ten atoms. The optical permittivity is from r²SCAN in VASP.", "check_against_measurements": {"summary": "Barriers for holes were compared with 18 photoemission values from three groups, mostly of simple oxides on GaN. A change of insulator within one group's values was 0.63 eV off, against 1.03 eV for predicting no change, but among the metal oxides alone it was hardly better than predicting no change. Barriers for electrons failed the same check (1.6 eV off, no better than no change), and oxynitrides, the interface's own dipole and the other properties are unchecked.", "properties": {"barrier for holes": {"bar": "missed, with an error in a change of 0.63 eV, where 0.5 was allowed and predicting no change gives 1.03", "least_change_taken_as_resolved": "0.65 eV"}}, "failed": {"barrier for electrons": "an error in a change of 1.63 eV, against a bar of 0.50 and 1.60 for predicting no change"}}, "known_limit": "Against 12 measured cases on GaN and SiC, ten of this method's conduction edges were within about 0.8 eV, as often high as low. MgO's was about 3 eV too low, and that of an oxide of Al and Ti 1.5 eV too high. So a change in the barrier for electrons between insulators was no better than predicting none. Where our DFT code holds a lanthanide's 4f shell in the core, it uses pslibrary's PAW files with an added f projector. That projector was set by agreement with VASP, so a repeat in VASP isn't wholly independent.", "caveats": ["The learned potential treated Dy as Y. DFT has Dy with its 4f shell in the core, so the edges leave out any 4f levels.", "By our own rule, a cell is partly crystallised if its cations' strongest Bragg peak is over half a perfect crystal's. Glassy ones have 0.15 to 0.4 of it, and some lie between.", "The hybrid's gaps of these glasses can miss those of real films by about 2 eV either way. Silica's is 9.9 eV against a measured 8.9 (Afanas'ev and Stesmans, 2000), and MgO's barriers on GaN are 2.3 eV for holes and 0.1 for electrons, against a measured 1.2 and 2.8 (Supardan and colleagues, 2019)."], "quench_ps": 14.4, "partly_crystallised": false, "density_g_cm3": 4.954, "optical_permittivity_zz": 3.185, "gap_ev": {"r2scan": 3.663, "hse06": 4.633, "dielectric_dependent_pbe0": 5.95, "dielectric_dependent_pbe0_with_vibrations": 5.735}, "cations": {"Dy": {"anions_around": 6.25, "median_bond_angstrom": 2.291}, "Mg": {"anions_around": 4.447, "median_bond_angstrom": 2.021}}, "largest_force_left_ev_angstrom": 0.058, "structure_from_learned_potential": {"lattice_angstrom": [[11.488, 0.0, 0.0], [0.0, 11.488, 0.0], [0.0, 0.0, 11.488]], "sites_fractional": [["O", 0.0029, 0.8072, 0.7412], ["O", 0.422, 0.1008, 0.6921], ["Mg", 0.275, 0.1173, 0.4216], ["O", 0.6714, 0.1814, 0.3629], ["Mg", 0.7078, 0.2808, 0.497], ["Mg", 0.8598, 0.9692, 0.0409], ["Dy", 0.6876, 0.853, 0.8456], ["Mg", 0.1832, 0.3932, 0.3707], ["O", 0.9208, 0.0792, 0.5954], ["Mg", 0.1843, 0.4374, 0.6557], ["O", 0.212, 0.4839, 0.8296], ["Mg", 0.2708, 0.6217, 0.9467], ["Mg", 0.4743, 0.246, 0.5889], ["O", 0.2436, 0.7832, 0.2622], ["Dy", 0.0828, 0.0459, 0.9369], ["Mg", 0.82, 0.0927, 0.7381], ["Dy", 0.5993, 0.5572, 0.625], ["O", 0.0787, 0.2938, 0.6748], ["O", 0.685, 0.6575, 0.4788], ["Dy", 0.4008, 0.4259, 0.8113], ["O", 0.3472, 0.9823, 0.3485], ["Dy", 0.5783, 0.2059, 0.0412], ["Mg", 0.4678, 0.7091, 0.0777], ["Mg", 0.0944, 0.6281, 0.5217], ["O", 0.9349, 0.626, 0.4458], ["O", 0.73, 0.0526, 0.1074], ["Mg", 0.7697, 0.1715, 0.2225], ["Mg", 0.9168, 0.3348, 0.3396], ["O", 0.4265, 0.554, 0.9639], ["O", 0.2374, 0.5822, 0.12], ["O", 0.3983, 0.6659, 0.4218], ["O", 0.8014, 0.4533, 0.3125], ["O", 0.2095, 0.0757, 0.1023], ["Dy", 0.1291, 0.7547, 0.1134], ["O", 0.6718, 0.7293, 0.7026], ["O", 0.0122, 0.4777, 0.9713], ["O", 0.1902, 0.7753, 0.5491], ["O", 0.979, 0.6471, 0.1453], ["O", 0.2021, 0.4999, 0.4993], ["Mg", 0.6989, 0.331, 0.7693], ["Mg", 0.5778, 0.0944, 0.7643], ["Mg", 0.3511, 0.9529, 0.6427], ["Mg", 0.0553, 0.5809, 0.8343], ["Mg", 0.9256, 0.4003, 0.6573], ["O", 0.5592, 0.7494, 0.9381], ["O", 0.1545, 0.9861, 0.7719], ["O", 0.8839, 0.323, 0.5048], ["O", 0.6794, 0.1919, 0.8712], ["Mg", 0.7915, 0.9859, 0.5242], ["O", 0.6678, 0.9056, 0.4258], ["Mg", 0.4801, 0.3278, 0.3492], ["Dy", 0.0529, 0.9252, 0.6007], ["Mg", 0.9567, 0.7824, 0.9082], ["O", 0.9256, 0.1822, 0.2745], ["O", 0.8868, 0.0489, 0.8866], ["O", 0.2107, 0.0398, 0.5567], ["O", 0.5161, 0.842, 0.1892], ["O", 0.4874, 0.0728, 0.154], ["Mg", 0.3543, 0.7186, 0.6128], ["Dy", 0.8696, 0.6807, 0.66], ["O", 0.3263, 0.8031, 0.0223], ["Mg", 0.0964, 0.4815, 0.1163], ["O", 0.1273, 0.7106, 0.9175], ["Mg", 0.0149, 0.2074, 0.5256], ["O", 0.7436, 0.296, 0.0938], ["O", 0.8679, 0.3433, 0.8248], ["O", 0.6953, 0.9783, 0.6837], ["O", 0.2065, 0.3348, 0.0995], ["Mg", 0.3066, 0.8278, 0.4188], ["O", 0.2022, 0.1939, 0.8812], ["O", 0.0196, 0.8975, 0.0386], ["O", 0.4234, 0.2976, 0.9688], ["Mg", 0.6116, 0.8456, 0.5816], ["Dy", 0.5723, 0.7216, 0.3306], ["O", 0.8853, 0.6376, 0.845], ["O", 0.5453, 0.4073, 0.491], ["Dy", 0.0676, 0.3271, 0.8837], ["O", 0.3414, 0.4371, 0.3177], ["O", 0.8026, 0.8209, 0.9899], ["O", 0.499, 0.5912, 0.1996], ["Mg", 0.5943, 0.5853, 0.9158], ["Mg", 0.3211, 0.6194, 0.2763], ["Dy", 0.3385, 0.9418, 0.1675], ["Mg", 0.8126, 0.6905, 0.0976], ["Dy", 0.6733, 0.4615, 0.1784], ["Dy", 0.3778, 0.4336, 0.1165], ["Dy", 0.0887, 0.2069, 0.1927], ["O", 0.3343, 0.329, 0.6583], ["O", 0.6417, 0.2275, 0.6435], ["O", 0.7252, 0.5556, 0.0239], ["Mg", 0.7977, 0.52, 0.4658], ["Dy", 0.2378, 0.1654, 0.7019], ["O", 0.0303, 0.5455, 0.6668], ["O", 0.446, 0.8552, 0.5432], ["Mg", 0.8303, 0.2111, 0.9618], ["O", 0.5497, 0.9794, 0.9088], ["O", 0.9974, 0.2057, 0.0181], ["Mg", 0.5957, 0.9507, 0.083], ["Mg", 0.8135, 0.7584, 0.4047], ["O", 0.8882, 0.8445, 0.5295], ["Dy", 0.5372, 0.0448, 0.3526], ["Mg", 0.9345, 0.5677, 0.2846], ["O", 0.1441, 0.2261, 0.3918], ["O", 0.0448, 0.4259, 0.2702], ["Mg", 0.2906, 0.2058, 0.0198], ["Mg", 0.4273, 0.8534, 0.8913], ["O", 0.4097, 0.5646, 0.6554], ["O", 0.7536, 0.694, 0.2548], ["Mg", 0.1741, 0.8174, 0.7921], ["Mg", 0.8495, 0.4922, 0.9259], ["Mg", 0.3772, 0.5025, 0.489], ["O", 0.3383, 0.8168, 0.7554], ["O", 0.5287, 0.3376, 0.1865], ["O", 0.5934, 0.4617, 0.7985], ["O", 0.7809, 0.4932, 0.6332], ["O", 0.4302, 0.1882, 0.4326]]}, "structure_after_r2scan": {"lattice_angstrom": [[11.24, 0.235, -0.202], [0.235, 11.592, 0.187], [-0.202, 0.187, 11.627]], "sites_fractional": [["O", 0.9944, 0.8128, 0.7346], ["O", 0.4282, 0.0984, 0.6869], ["Mg", 0.2843, 0.1198, 0.4281], ["O", 0.7127, 0.1289, 0.3819], ["Mg", 0.773, 0.2193, 0.5125], ["Mg", 0.8501, 0.9736, 0.0261], ["Dy", 0.6765, 0.8358, 0.8398], ["Mg", 0.1821, 0.4006, 0.3719], ["O", 0.9041, 0.0871, 0.5725], ["Mg", 0.1877, 0.4374, 0.6602], ["O", 0.213, 0.4826, 0.8337], ["Mg", 0.2644, 0.6108, 0.9441], ["Mg", 0.488, 0.2481, 0.5882], ["O", 0.2463, 0.783, 0.2612], ["Dy", 0.0772, 0.0556, 0.9408], ["Mg", 0.8115, 0.0798, 0.7208], ["Dy", 0.5939, 0.5599, 0.6193], ["O", 0.0861, 0.2947, 0.6828], ["O", 0.693, 0.6483, 0.4756], ["Dy", 0.407, 0.4217, 0.8165], ["O", 0.3516, 0.9803, 0.3551], ["Dy", 0.5833, 0.2076, 0.0485], ["Mg", 0.4632, 0.7082, 0.075], ["Mg", 0.0926, 0.6302, 0.5223], ["O", 0.9355, 0.6181, 0.4436], ["O", 0.7266, 0.0474, 0.1164], ["Mg", 0.7837, 0.1606, 0.2256], ["Mg", 0.925, 0.3369, 0.3383], ["O", 0.4263, 0.5488, 0.9677], ["O", 0.2377, 0.5849, 0.1158], ["O", 0.4087, 0.6628, 0.4167], ["O", 0.7983, 0.4517, 0.3126], ["O", 0.2035, 0.0769, 0.1116], ["Dy", 0.1296, 0.7571, 0.1091], ["O", 0.666, 0.7258, 0.6908], ["O", 0.0104, 0.4865, 0.9673], ["O", 0.1843, 0.777, 0.5445], ["O", 0.9811, 0.6482, 0.1433], ["O", 0.1985, 0.498, 0.5023], ["Mg", 0.7043, 0.3346, 0.7618], ["Mg", 0.5776, 0.0903, 0.7794], ["Mg", 0.3513, 0.9581, 0.6386], ["Mg", 0.0513, 0.5856, 0.8307], ["Mg", 0.9334, 0.398, 0.6623], ["O", 0.5458, 0.743, 0.9314], ["O", 0.1338, 0.998, 0.7732], ["O", 0.9032, 0.329, 0.5039], ["O", 0.6605, 0.2097, 0.8781], ["Mg", 0.7913, 0.9885, 0.4699], ["O", 0.6519, 0.8935, 0.417], ["Mg", 0.4755, 0.3404, 0.3601], ["Dy", 0.0483, 0.9263, 0.5957], ["Mg", 0.9499, 0.786, 0.9014], ["O", 0.9374, 0.1836, 0.2841], ["O", 0.8787, 0.0658, 0.8812], ["O", 0.1992, 0.056, 0.56], ["O", 0.5157, 0.8398, 0.1807], ["O", 0.4736, 0.0757, 0.1456], ["Mg", 0.3434, 0.7264, 0.6346], ["Dy", 0.8613, 0.6802, 0.6512], ["O", 0.3166, 0.8143, 0.0232], ["Mg", 0.0886, 0.4947, 0.1162], ["O", 0.1221, 0.7102, 0.9155], ["Mg", 0.0394, 0.2043, 0.5253], ["O", 0.7482, 0.2914, 0.1001], ["O", 0.8723, 0.3489, 0.8288], ["O", 0.6832, 0.9691, 0.6952], ["O", 0.2046, 0.3372, 0.0911], ["Mg", 0.3114, 0.8197, 0.4216], ["O", 0.2136, 0.1865, 0.8929], ["O", 0.0167, 0.8993, 0.0255], ["O", 0.4233, 0.3025, 0.9794], ["Mg", 0.6073, 0.854, 0.5795], ["Dy", 0.5761, 0.7172, 0.3269], ["O", 0.8734, 0.6486, 0.8375], ["O", 0.5239, 0.4118, 0.5062], ["Dy", 0.0799, 0.333, 0.8972], ["O", 0.3354, 0.4442, 0.3144], ["O", 0.7969, 0.8249, 0.9871], ["O", 0.5015, 0.5886, 0.1979], ["Mg", 0.588, 0.5819, 0.9143], ["Mg", 0.3279, 0.6178, 0.2729], ["Dy", 0.3326, 0.9377, 0.1735], ["Mg", 0.8093, 0.691, 0.0928], ["Dy", 0.6734, 0.4567, 0.1745], ["Dy", 0.3757, 0.431, 0.1187], ["Dy", 0.0944, 0.2146, 0.1928], ["O", 0.3413, 0.3249, 0.6708], ["O", 0.6728, 0.2157, 0.6461], ["O", 0.7262, 0.5555, 0.0226], ["Mg", 0.8032, 0.5023, 0.4703], ["Dy", 0.2427, 0.1655, 0.7152], ["O", 0.0286, 0.548, 0.6683], ["O", 0.4368, 0.8459, 0.5547], ["Mg", 0.8299, 0.2238, 0.9527], ["O", 0.5472, 0.975, 0.9114], ["O", 0.9966, 0.2123, 0.0211], ["Mg", 0.5919, 0.9503, 0.0799], ["Mg", 0.8161, 0.7479, 0.4013], ["O", 0.8903, 0.8492, 0.5092], ["Dy", 0.5378, 0.047, 0.3389], ["Mg", 0.9242, 0.5721, 0.2813], ["O", 0.1553, 0.2354, 0.3911], ["O", 0.0429, 0.429, 0.2644], ["Mg", 0.3033, 0.196, 0.0339], ["Mg", 0.4172, 0.8622, 0.8959], ["O", 0.3986, 0.5688, 0.6635], ["O", 0.761, 0.6911, 0.2508], ["Mg", 0.1631, 0.833, 0.8074], ["Mg", 0.8446, 0.4997, 0.915], ["Mg", 0.3709, 0.512, 0.4965], ["O", 0.3249, 0.8331, 0.7603], ["O", 0.5332, 0.3305, 0.2023], ["O", 0.5972, 0.4664, 0.7963], ["O", 0.7811, 0.4884, 0.6371], ["O", 0.4454, 0.1875, 0.4307]]}, "run_times": ["r²SCAN and HSE06 on the channel's crystal in our DFT code (4 atoms): 11 s on 16 vCPUs (Intel Xeon).", "melt, quench and vibrations of the glass with PET-MAD, 6 runs (116 atoms): 1,177 to 2,089 s each on 4 vCPUs (AMD EPYC, Intel Xeon).", "r²SCAN relaxation of the glass in our DFT code, 6 runs (116 atoms): 128 to 431 s each on 16 vCPUs (Intel Xeon).", "levels of the glass in our DFT code, once with HSE06 and twice with dielectric-dependent PBE0, 6 runs (116 atoms): 389 to 667 s each on 16 vCPUs (Intel Xeon).", "melt and quench of the insulator on the channel with PET-MAD, 10 runs (306 atoms): 563 to 1,778 s each on 16 vCPUs (AMD EPYC, Intel Xeon).", "r²SCAN relaxation of the stack in our DFT code, 10 runs (396 atoms): 446 to 1,351 s each on 16 vCPUs (Intel Xeon)."]}